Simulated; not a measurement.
{"subject": "Segregation of N to the coincidence interface of Cu(111) with bcc Ta(110)", "series": ["Guests at the coincidence interface of Cu(111) with bcc Ta(110), in which the guest changes", "N at the interfaces of Cu (fcc), in which the other material or the faces that meet changes"], "method": "Plane-wave PAW r²SCAN, at a cutoff of 510 eV, with no spin–orbit coupling, zero-point energy or entropy. The periodic cell has 138 sites and one guest for every 0.78 nm² of the interface, 8.8 Å from its images. Its size is fixed, and its second interface, whose atoms are held, is 14.7 Å away across the Cu. The learned potential PET-MAD proposed forms at the interface from 104 starts. r²SCAN relaxed 7 of those forms, mostly the likeliest to be lowest. The perfect crystal, in a cell of 108 sites, was searched likewise. The starts had the guest both on sites and in holes, and an atom that it replaces goes to the perfect crystal. A guest beside a vacancy wasn't tried, and a large one may lie lower there. Nor was it tried on the sites of the Ta or inside that, where it may lie lower. Relaxations ran to 0.015 eV/Å, looser than the program's default, on 5 k-points with a Gaussian smearing of 0.25 eV. Each energy is a single point on 31 k-points, at a smearing of 0.15 eV, with a search for lower electronic states, extrapolated to no smearing. In those the program solves a few k-points and interpolates to the rest, which isn't its default, and the search's trials take a coarser mesh. The other cells' meshes are about as dense. The other methods are such single points on r²SCAN's lowest structures, scaled to their own volume of Cu: PBEsol (480 eV, lengths × 0.9964) and RPBE (480 eV, lengths × 1.0269). Neighbours are an element's atoms up to 1.25 times as far as its nearest. A segregation energy is a form's energy less that of the guest's lowest form in the perfect crystal, so a negative one means that the interface binds it. Whether the guest would dissolve or precipitate isn't tested.", "known_errors": "In our tests on 6 cases at interfaces, twice the area moved the lowest segregation energy by 0.04 eV on average (8% of the mean size, and at most 0.11 eV), and the change in the work of separation by 0.07 eV on average (8% of the mean size, and at most 0.18 eV). Harder searches on other potentials found a form over 0.05 eV lower, in the bulk or at the interface, in none of 20 random cases, and on the faces in 4 of 20. None of those tests had a compound wire or SiO2. ", "lab_check": "Too few measurements could be compared to pass or fail our segregation energies at interfaces. Against the only one, a loosely measured enthalpy at Al's interface with Al₂O₃, r²SCAN bound the guest too weakly, by 57% of the measured size.", "clean_interface": {"method": "r²SCAN", "surface_cells_of_wire_and_partner": [14, 10], "angle_between_their_shortest_lattice_vectors_deg": 10.2, "wire_strain_percent": 0, "partner_principal_strains_percent": [3.1, -2.7], "wire_thickness_A": 14.7, "partner_thickness_A": 9.2, "wire_atoms_in_a_full_layer": 14, "wire_atoms_added_at_the_interface": 0, "wires_outer_layers": [{"atoms": 14, "spacing_from_the_partners_first_layer_A": 2.31}], "pairs_across_the_interface": {"Cu-Ta": {"shortest_A": 2.53, "within_3.62_A": {"pairs_per_nm2": 58.1, "mean_A": 2.99}}}, "work_of_separation_J_m2": 3.49, "work_of_parting_one_layer_within_the_wire_J_m2": 3.08, "found_by": "learned potentials' searches over translations and the number of the wire's atoms, with the lowest forms relaxed in r²SCAN. The orientation and termination were chosen, and the interface was kept sharp."}, "in_the_perfect_crystal": [{"form": "interstitial", "r²SCAN": {"nearest_site_of_the_clean_cell_A": 1.79, "guest_to_neighbours_A": {"Cu": [1.91, 1.91, 1.91, 1.91, 1.91, 1.91]}, "guest_Voronoi_volume_A3": 7.0, "largest_move_of_the_host_A": 0.13, "guest_Bader_charge_e": -1.26}}, {"form": "off its site, with one Cu site left empty 1.6 Å away", "r²SCAN": {"site_without_the_guest": {"neighbours": "12 Cu at a mean 2.53 Å", "Voronoi_volume_A3": 11.4}, "guest_off_that_site_A": 1.63, "guest_to_neighbours_A": {"Cu": [1.88, 1.89, 1.89, 1.89, 1.98]}, "guest_Voronoi_volume_A3": 9.6, "largest_move_of_the_host_A": 0.1, "guest_Bader_charge_e": -1.16, "above_the_lowest_eV": 0.8}}], "at_the_interface": [{"form": "interstitial, 1.3 Å from the plane, towards the Ta", "such_places_per_nm2": 1.29, "r²SCAN": {"nearest_site_of_the_clean_cell_A": 1.66, "guest_to_neighbours_A": {"Ta": [2.03, 2.03, 2.11, 2.18, 2.2], "Cu": [2.79, 3.18, 3.38]}, "guest_Voronoi_volume_A3": 10.7, "largest_move_of_the_host_A": 0.38, "guest_Bader_charge_e": -1.74, "segregation_energy_eV": -4.5}}, {"form": "interstitial, 1.3 Å from the plane, towards the Ta", "such_places_per_nm2": 1.29, "r²SCAN": {"nearest_site_of_the_clean_cell_A": 1.62, "guest_to_neighbours_A": {"Ta": [2.03, 2.03, 2.11, 2.19, 2.2]}, "guest_Voronoi_volume_A3": 10.8, "largest_move_of_the_host_A": 0.41, "guest_Bader_charge_e": -1.74, "segregation_energy_eV": -4.49}}, {"form": "interstitial, 1.3 Å from the plane, towards the Ta", "such_places_per_nm2": 1.29, "r²SCAN": {"nearest_site_of_the_clean_cell_A": 1.69, "guest_to_neighbours_A": {"Ta": [2.03, 2.03, 2.1, 2.18, 2.2]}, "guest_Voronoi_volume_A3": 10.8, "largest_move_of_the_host_A": 0.36, "guest_Bader_charge_e": -1.74, "segregation_energy_eV": -4.47}}, {"form": "interstitial, 1.3 Å from the plane, towards the Ta", "such_places_per_nm2": 1.29, "r²SCAN": {"nearest_site_of_the_clean_cell_A": 1.66, "guest_to_neighbours_A": {"Ta": [2.03, 2.03, 2.1, 2.19, 2.2]}, "guest_Voronoi_volume_A3": 10.8, "largest_move_of_the_host_A": 0.4, "guest_Bader_charge_e": -1.74, "segregation_energy_eV": -4.45}}, {"form": "interstitial, 1.3 Å from the plane, towards the Ta", "such_places_per_nm2": 1.29, "r²SCAN": {"nearest_site_of_the_clean_cell_A": 1.62, "guest_to_neighbours_A": {"Ta": [2.02, 2.03, 2.12, 2.18, 2.18], "Cu": [2.72, 3.21, 3.33]}, "guest_Voronoi_volume_A3": 10.6, "largest_move_of_the_host_A": 0.48, "guest_Bader_charge_e": -1.74, "segregation_energy_eV": -4.34}}, {"form": "interstitial, 1.3 Å from the plane, towards the Ta", "such_places_per_nm2": 1.29, "r²SCAN": {"nearest_site_of_the_clean_cell_A": 1.65, "guest_to_neighbours_A": {"Ta": [2.02, 2.04, 2.13, 2.18, 2.18], "Cu": [2.68, 3.21, 3.34]}, "guest_Voronoi_volume_A3": 10.5, "largest_move_of_the_host_A": 0.43, "guest_Bader_charge_e": -1.74, "segregation_energy_eV": -4.34}}], "lowest_form": {"segregation_energy_eV": {"r²SCAN": -4.5, "PBEsol": -4.44, "RPBE": -4.37}, "agreement": "The methods agree on the sign. In r²SCAN, PBEsol and RPBE the interface binds the guest. They span 0.13 eV, or 3% of the largest."}, "cohesion": {"method": "The cell is parted between its two materials by 13 Å of vacuum, with a dipole correction, and relaxed. The change in the work of separation is the guest's energy on the faces less that in its lowest form at the interface (Rice and Wang's measure), so a positive one strengthens it and a negative one embrittles it. This is ideal brittle parting, with no plasticity, and it matters only as far as the guest gathers there. r²SCAN relaxed 3 of the potential's forms on the faces. The two materials stay joined at the cell's second interface.", "lab_check": "This sort missed its lab check, of the sign of a guest's effect on adhesion. With the guest in the lowest form that counted on either face, r²SCAN (in some cases r²SCAN+rVV10) had the right sign in 12 of 13 cases where it lowers a measured adhesion, and in 6 of 11 where it raises one (3 of 11 before we found values on oxides' faces unsound, and stopped counting them). With the guest kept on the wire's face those were 9 of 13 and 9 of 11. Most of the measurements are loose, and a bare face can be far more reactive than a real one.", "doubts": ["Some of these results are doubtful; see the notes after them."], "with_the_guest_on_the_face_of_the_wire": {"form": "added, 1.1 Å beyond the outermost plane of the face of Cu", "r²SCAN": {"guest_to_neighbours_A": {"Cu": [1.82, 1.82, 1.82]}, "largest_move_of_the_host_A": 0.16, "guest_Bader_charge_e": -0.98, "change_in_work_function_eV": 0.25, "segregation_energy_eV": -0.66}, "change_in_work_of_separation_eV_per_guest": {"r²SCAN": 3.84, "PBEsol": 3.75, "RPBE": 3.69}, "at_this_coverage": {"r²SCAN": {"J_m2": 0.79, "percent_of_the_clean_work": 22.7}}, "agreement": "The methods agree on the sign. In r²SCAN, PBEsol and RPBE it raises the work of this parting, which isn't the easiest. They span 0.15 eV, or 4% of the largest."}, "with_the_guest_on_the_face_of_the_other_material": {"form": "added, 0.3 Å beyond the outermost plane of the face of Ta", "r²SCAN": {"guest_to_neighbours_A": {"Ta": [2.03, 2.03, 2.21, 2.21, 2.45]}, "largest_move_of_the_host_A": 0.32, "guest_Bader_charge_e": -1.73, "change_in_work_function_eV": -0.13, "segregation_energy_eV": -5.27}, "change_in_work_of_separation_eV_per_guest": {"r²SCAN": -0.77, "PBEsol": -0.64, "RPBE": -0.7}, "at_this_coverage": {"r²SCAN": {"J_m2": -0.16, "percent_of_the_clean_work": -4.6}}, "agreement": "The methods agree on the sign. In r²SCAN, PBEsol and RPBE it lowers the work of separation of the interface. They span 0.13 eV, or 17% of the largest."}, "notes_on_the_results": {"doubts": ["The clean Cu parts more easily within itself, so this isn't where the joint would break, and its own atoms may also gain by staying on the other face."]}}, "structure": {"about": "The lowest form at the interface, relaxed in r²SCAN, in Å, from the guest outwards. The interface is normal to z.", "cell": [[7.585, 4.379, 0.0], [-2.528, 8.758, 0.0], [0.913, 1.747, 23.986]], "atoms": "N 0.00 0.00 0.00; Ta 1.94 0.54 -0.26; Ta -1.93 -0.54 -0.34; Ta 0.02 0.02 2.11; Ta 0.67 -2.07 -0.14; Ta -0.64 2.10 -0.22; Cu 0.91 -0.26 -2.62; Cu -1.50 -0.13 -2.80; Cu -0.18 1.99 -2.73; Cu -0.48 -2.48 -2.41; Ta -0.99 -2.63 2.16; Ta 1.06 2.65 2.10; Ta -2.25 1.76 2.13; Ta 2.30 -1.75 2.18; Cu 2.24 1.96 -2.58; Cu 2.23 -2.33 -2.34; Ta -3.28 -0.87 2.13; Ta 3.34 0.88 2.18; Cu -2.66 2.05 -2.38; Ta -2.64 -3.20 -0.16; Ta 3.91 -1.38 -0.14; Ta 2.69 3.17 -0.22; Ta -3.94 1.40 -0.16; Cu 3.46 -0.13 -2.46; Cu -2.89 -2.26 -2.56; Cu -3.98 -0.11 -2.51; Ta -1.62 -0.43 4.44; Cu -0.27 0.54 -4.75; Ta 1.70 0.45 4.46; Ta -0.31 -4.80 -0.11; Ta 0.34 4.82 -0.16; Cu 1.09 4.10 -2.54; Cu 0.91 -1.73 -4.55; Ta -0.58 2.19 4.43; Ta 0.67 -2.16 4.49; Ta -1.24 4.39 2.14; Cu 2.22 0.52 -4.63; Cu -1.58 -1.69 -4.66; Cu 1.10 -4.53 -2.32; Cu -2.86 0.57 -4.67; Cu -1.68 -4.68 -2.37; Cu 0.99 2.74 -4.71; Cu -1.58 2.73 -4.58; Cu 4.73 -2.48 -2.45; Cu 3.45 -1.67 -4.51; Cu -0.34 -3.91 -4.47; Ta -2.60 -3.06 4.47; Ta -1.98 -5.25 2.18; Ta 2.70 3.08 4.42; Ta 2.04 5.27 2.15; Ta -3.87 1.34 4.45; Ta 3.96 -1.31 4.51; Cu 2.21 -3.86 -4.50; Cu -4.10 -1.62 -4.64; Ta -0.33 -4.79 4.49; Ta 0.41 4.82 4.46; Cu -2.85 -3.85 -4.54; Ta 0.05 0.05 6.73; Cu -0.33 -0.95 -6.70; Cu 0.95 1.26 -6.74; Cu -1.61 1.27 -6.70; Cu 2.16 -0.95 -6.62; Cu 2.22 4.91 -4.60; Ta -2.20 1.76 6.70; Ta 1.08 2.64 6.71; Ta -0.96 -2.58 6.80; Cu -2.86 -0.92 -6.70; Cu 0.89 -3.16 -6.59; Ta 2.33 -1.75 6.78; Ta -3.25 -0.86 6.70; Cu -0.36 3.45 -6.65; Cu -1.62 -3.15 -6.64; Ta 3.32 0.88 6.74; Cu 3.46 1.26 -6.66; Cu -1.59 -6.06 -4.50; Cu 2.20 3.46 -6.71; Cu -4.16 1.27 -6.66; Cu 3.41 -3.13 -6.60; Ta -1.19 4.38 6.75; Cu -0.38 -5.33 -6.60; Ta 2.10 5.24 6.75; Cu 0.90 -0.21 -8.76; Ta -1.94 -5.26 6.81; Cu -1.62 -0.20 -8.76; Cu -2.90 -5.32 -6.59; Cu -0.37 1.99 -8.75; Cu -0.39 -2.41 -8.72; Cu -0.73 1.62 8.93; Cu -1.91 -0.57 8.92; Cu 0.52 -0.78 9.12; Cu 2.11 -2.41 -8.66; Cu 2.18 1.99 -8.78; Cu 1.73 1.44 9.00; Cu 3.40 -0.21 -8.68; Cu -2.92 1.98 -8.71; Cu -2.90 -2.38 -8.73; Cu 3.00 -0.61 9.10; Cu 0.87 4.17 -8.70; Cu -4.15 -0.20 -8.75; Cu 1.61 -2.92 9.11; Cu -3.55 1.44 8.92; Cu -0.81 -2.92 9.30; Cu 0.40 3.82 9.02; Cu 0.85 -4.60 -8.67; Cu -1.67 -4.60 -8.67; Cu -2.27 3.61 9.01; Cu 2.87 3.63 8.94; Cu 4.38 1.62 9.00; Cu -2.18 -5.00 9.32; Cu -0.40 0.53 -10.83; Cu 0.84 -1.67 -10.79; Cu 2.13 0.54 -10.83; Cu -1.67 -1.65 -10.81; Cu 1.57 6.01 9.15; Cu 0.47 0.80 11.09; Cu 0.86 2.71 -10.80; Cu -1.68 2.69 -10.75; Cu -2.93 0.52 -10.82; Cu -2.06 0.84 11.01; Cu -0.80 -1.37 11.19; Cu 3.35 -1.67 -10.70; Cu -2.94 -6.79 -8.67; Cu 1.74 -1.41 11.19; Cu -0.44 -3.87 -10.74; Cu -0.80 2.99 11.08; Cu 3.02 0.83 11.13; Cu 2.08 -3.88 -10.71; Cu 1.72 2.98 11.07; Cu -3.31 -1.34 11.05; Cu -4.18 -1.65 -10.85; Cu -2.96 -3.84 -10.74; Cu 0.47 -3.63 11.23; Cu 2.11 4.88 -10.75; Cu -2.09 -3.56 11.29; Cu -3.35 2.96 11.18; Cu 4.22 -1.40 11.28; Cu 0.44 5.16 11.19; Cu -1.70 -6.07 -10.72; Cu 2.97 5.17 11.09"}, "run_times": ["relaxations with the learned potential PET-MAD, which propose the guest's sites, 3 runs (108 to 138 atoms): 101 to 996 s each on 16 vCPUs (AMD EPYC, Intel Xeon).", "r²SCAN relaxation, 13 runs (108 to 139 atoms): 95 to 1,066 s each on 8 vCPUs (AMD EPYC, Intel Xeon).", "r²SCAN single point, with a search for lower electronic states, in the DFT code, 5 runs (108 to 139 atoms): 36 to 132 s each on one H200.", "r²SCAN single point, with a search for lower electronic states, in the DFT code, 8 runs (108 to 139 atoms): 411 to 2,193 s each on 16 vCPUs (AMD EPYC).", "PBEsol stresses of the perfect crystal, for its lattice, in the DFT code (1 atoms): 4 s on 16 vCPUs (AMD EPYC).", "PBEsol single point, with a search for lower electronic states, in the DFT code, 7 runs (108 to 139 atoms): 22 to 48 s each on one H200.", "RPBE stresses of the perfect crystal, for its lattice, in the DFT code (1 atoms): 5 s on 16 vCPUs (AMD EPYC).", "RPBE single point, with a search for lower electronic states, in the DFT code, 6 runs (109 to 139 atoms): 30 to 52 s each on one H200.", "RPBE single point, with a search for lower electronic states, in the DFT code (108 atoms): 30 s on one H100.", "r²SCAN relaxation, 5 runs (138 to 139 atoms): 22 to 33 s each on one H200."]}